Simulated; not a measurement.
{"formula": "AcB3O6", "space_group": "Ibam", "property": "band gap", "method": {"name": "HSE06, without phonons or spin–orbit coupling, but for the values that name the coupling", "program": "dft"}, "notes": ["HSE06's band edges were sought on its k-mesh, at points where the ground state's bands lie at or near their edges, and where its own levels pointed to a narrower gap. So a place that symmetry doesn't fix is usually taken from those bands, and is only rough.", "The change that spin–orbit coupling makes to the gap is from HSE06 made self-consistent with it.", "Coordinates of k are in the reciprocal axes of the conventional cell."], "caution": "The crystal's structure or ground state is in some doubt; see the notes after the results.", "values": {"band_gap_eV": 6.68, "gap_type": "indirect", "valence_top_at": "near k = (0, 0.52, 0)", "conduction_bottom_at": "Γ", "least_direct_gap_eV": 6.71, "least_direct_gap_at": "Γ", "band_gap_with_spin_orbit_eV": 6.67, "gap_type_with_spin_orbit": "direct, or nearly so", "least_direct_gap_with_spin_orbit_eV": 6.67}, "structure": {"cell": {"a": 6.632, "b": 8.509, "c": 8.146}, "sites": [["Ac", "4a", 0, 0, 0.25], ["B", "4b", 0.5, 0, 0.25], ["B", "8j", 0.0995, 0.3261, 0], ["O", "8j", 0.0411, 0.1758, 0], ["O", "16k", 0.1369, 0.4056, 0.1473]], "relaxed_in": "r²SCAN", "starting_structure": "a calculated one from the Alexandria database"}, "ground_state": {"method": "r²SCAN", "program": "dft", "energy_above_hull_meV_per_atom": 30, "band_gap_eV": 5.51, "band_gap_with_spin_orbit_eV": 5.51, "magnetic_order": "none"}, "notes_on_the_results": {"notes": ["The remaining notes are on the crystal's structure and ground state.", "The crystal lies 30 meV per atom above another structure of this formula, one built by analogy in space group P2_1/c."], "on_the_method": {"known_error": "In our tests on 19 crystals other than halides to which it gave over 6 eV, HSE06 missed the measured gap, mostly an edge of absorption, by 0.65 eV on average, and was usually too narrow."}}, "run_times": {"this_property": ["HSE06 single point with band energies, 2 runs (20 atoms, 3×3×3 k-mesh): 10 s (bands at 1 k-point) and 20 s (bands at 5 k-points) on 16 vCPUs (Intel Xeon).", "HSE06+SOC single point with band energies (20 atoms, 3×3×3 k-mesh, bands at 1 k-point): 4.8 min on 32 vCPUs (AMD EPYC).", "Together these used 2.7 vCPU-hours."]}}